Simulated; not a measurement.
{"formula": "CaCo4B4", "space_group": "P4_2/n", "property": "plasma frequency and Fermi velocity", "method": {"name": "r²SCAN", "program": "The DFT code and BoltzTraP2 26.3.1", "known_error": "In our tests on 28 metals, its plasma frequencies missed the measured ones by 13% in the median and were mostly too high, most of all in the magnets Fe and FeSn, at 1.7 and 2.6 times the measured."}, "notes": ["BoltzTraP2 interpolated the bands from 162 irreducible k-points. The sums over the Fermi surface are at 300 K, without spin–orbit coupling. The plasma frequency is Drude's, unscreened. All electrons are taken to have one mean free path λ, which isn't calculated. Correlations that make electrons heavier are left out.", "These are the figures of the magnetic order that is given, and can change much with that order."], "caution": "The crystal's structure or ground state is in some doubt; see the notes after the results.", "structure": {"origin_choice": 2, "cell": {"a": 6.902, "c": 3.782}, "sites": [["Ca", "2a", 0.25, 0.25, 0.25], ["Co", "8g", 0.115, 0.6305, 0.1403], ["B", "8g", 0.0537, 0.9149, 0.1441]], "relaxed_in": "r²SCAN", "starting_structure": "a calculated one from the Open Quantum Materials Database"}, "values": {"plasma_frequency_eV": 2.05, "rms_fermi_velocity_1e5_m_per_s": 2.4, "resistivity_times_mean_free_path_1e-16_ohm_m2": 30.1, "lowest_plasma_frequency_eV": 1.16, "highest_plasma_frequency_eV": 3.14, "resistivity_times_mean_free_path_along_best_axis_1e-16_ohm_m2": 13.2, "resistivity_times_mean_free_path_along_worst_axis_1e-16_ohm_m2": 83.0, "spin_polarisation_of_current_percent": -11}, "ground_state": {"method": "r²SCAN", "program": "dft", "energy_above_hull_meV_per_atom": 0, "magnetic_order": "ferromagnetic"}, "notes_on_the_results": {"notes": ["The plasma frequency is 1.16 eV in the ab plane and 3.14 along c, with a root mean square of 2.05.", "The resistivity times λ is 83.0 × 10⁻¹⁶ Ω m² in the ab plane and 13.2 along c, with a harmonic mean of 30.1.", "The mean plasma frequency is 1.36 eV for the majority spin and 1.53 eV for the minority spin, which add in squares. In these sums the two spins have 0.12 and 0.16 states per eV and atom, with root-mean-square velocities of 2.42 and 2.37 × 10⁵ m/s. With one relaxation time, the current's spin polarisation is 11%, in favour of the minority spin.", "The remaining notes are on the crystal's structure and ground state.", "DFT often gives a metal weak moments that the real one lacks, so this one's may not be real.", "In its magnetic order, a distortion shifts atoms by up to 0.02 Å, which is averaged out in the structure that is given."]}, "run_times": {"this_property": ["r²SCAN single point with band energies, 3 runs (18 atoms, 450 k-points, spin-polarised): from 46 s (bands at 63 k-points) to 83 s (bands at 320 k-points) on 16 vCPUs (AMD EPYC), summing to 3.0 min.", "BoltzTraP2, band interpolation and Boltzmann transport, 2 runs (18 atoms): 3 s (11 bands, 63 irreducible k-points) and 4 s (12 bands, 162 irreducible k-points) on 4 vCPUs (AMD EPYC).", "Together these used 49 vCPU-minutes."]}}